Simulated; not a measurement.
{"formula": "ZnS", "space_group": "P3m1", "property": "refractive index and optical absorption", "method": {"name": "r²SCAN by independent particles, moved to HSE06's gap, without excitons, local fields, phonons or spin–orbit coupling", "program": "dft", "known_error": "In our tests on 54 crystals with direct gaps over 1.2 eV, it missed the refractive index measured below the gap by 3% on average, while Abbe numbers were about a quarter too high, and absorption near the edge was often only half the measured."}, "notes": ["The onsets share the error of HSE06's gap. In our tests on 150 semiconductors to which it gave 1 to 4 eV, HSE06 missed the measured gap by 0.3 eV on average, and was up to about 1 eV too narrow in ionic ones.", "The remaining notes are on the crystal's structure and ground state.", "The gap in r²SCAN is typically 20 to 30% too narrow, by our tests."], "structure": {"cell": {"a": 3.81, "c": 56.044}, "sites": [["Zn", "1a", 0, 0, 0], ["Zn", "1a", 0, 0, 0.1112], ["Zn", "1a", 0, 0, 0.2778], ["Zn", "1a", 0, 0, 0.4443], ["Zn", "1a", 0, 0, 0.5556], ["Zn", "1a", 0, 0, 0.7778], ["Zn", "1b", "1/3", "2/3", 0.0556], ["Zn", "1b", "1/3", "2/3", 0.2222], ["Zn", "1b", "1/3", "2/3", 0.3888], ["Zn", "1b", "1/3", "2/3", 0.6111], ["Zn", "1b", "1/3", "2/3", 0.7223], ["Zn", "1b", "1/3", "2/3", 0.8889], ["Zn", "1c", "2/3", "1/3", 0.1667], ["Zn", "1c", "2/3", "1/3", 0.3333], ["Zn", "1c", "2/3", "1/3", 0.4999], ["Zn", "1c", "2/3", "1/3", 0.6667], ["Zn", "1c", "2/3", "1/3", 0.8333], ["Zn", "1c", "2/3", "1/3", 0.9445], ["S", "1a", 0, 0, 0.0416], ["S", "1a", 0, 0, 0.1528], ["S", "1a", 0, 0, 0.3194], ["S", "1a", 0, 0, 0.486], ["S", "1a", 0, 0, 0.5972], ["S", "1a", 0, 0, 0.8194], ["S", "1b", "1/3", "2/3", 0.0973], ["S", "1b", "1/3", "2/3", 0.2639], ["S", "1b", "1/3", "2/3", 0.4305], ["S", "1b", "1/3", "2/3", 0.6527], ["S", "1b", "1/3", "2/3", 0.7639], ["S", "1b", "1/3", "2/3", 0.9306], ["S", "1c", "2/3", "1/3", 0.2084], ["S", "1c", "2/3", "1/3", 0.3749], ["S", "1c", "2/3", "1/3", 0.5416], ["S", "1c", "2/3", "1/3", 0.7084], ["S", "1c", "2/3", "1/3", 0.8749], ["S", "1c", "2/3", "1/3", 0.9861]], "relaxed_in": "r²SCAN", "starting_structure": "a calculated one from the Materials Project"}, "values": {"refractive_index_at_long_wavelengths": 2.28, "electronic_permittivity": 5.21, "refractive_index_at_589_nm": 2.37, "birefringence_at_long_wavelengths": 0.004, "birefringence_at_589_nm": 0.005, "abbe_number": 20, "onset_of_direct_absorption_at_1_per_μm_eV": 3.42, "onset_above_band_gap_eV": 0.03, "onset_of_direct_absorption_at_10_per_μm_eV": 4.6, "direct_absorption_at_589_nm_per_μm": 0, "efficiency_of_an_ideal_solar_cell_0.5_μm_thick_by_direct_absorption_percent": 1.6}, "measured": ["Measured on ZnS (phase not stated): electronic permittivity 5.14 (298 K).", "Measured on ZnS (ZnS type): electronic permittivity 5.07.", "Measured on ZnS (phase not stated): electronic permittivity 5.1 (from n squared).", "Measured on ZnS (phase not stated): refractive index 2.4 (at 532 nm).", "Measured on ZnS (phase not stated): refractive index 2.356 (Ag-activated).", "Measured on ZnS (phase not stated): refractive index 2.37 (single value).", "Measured on ZnS (wurtzite, P63mc): size of the birefringence 0.02.", "Measured on ZnS (wurtzite, P63mc): size of the birefringence 0.004 (single crystal, at 1400 nm)."], "ground_state": {"method": "r²SCAN", "program": "dft", "energy_above_hull_meV_per_atom": 0, "magnetic_order": "none"}, "notes_on_the_results": {"notes": ["Every transition is moved up by 0.67 eV, which makes the least direct gap 3.39 eV, as in HSE06. That is also its band gap.", "The transition across r²SCAN's least direct gap, at Γ, is allowed: its Kane energy 2|p|²/m is 11.10 eV, as a mean over polarisations. That is summed over the 7 transitions within about 0.03 eV of the lowest.", "The polarisations' onsets lie close together: their spread, from where one reaches 1 per μm to where all do, is 0.02 eV.", "Up to 10 eV, the mean ε₂, smoothed by 0.1 eV, has peaks of 15 at 7.1 eV and 8.8 at 8.7 eV."]}, "run_times": {"this_property": ["HSE06 single point with band energies (36 atoms, 36 k-points, bands at 1 k-point): 47 s on 32 vCPUs (AMD EPYC).", "r²SCAN single point with independent-particle optics (36 atoms, 64 k-points, 298 bands, k·p interpolation between the k-points): 63 s on 16 vCPUs (AMD EPYC).", "r²SCAN single point with independent-particle optics (36 atoms, 64 k-points, 1 k-point for the optics, 64 empty bands): 36 s on 16 vCPUs (AMD EPYC).", "Together these used 51 vCPU-minutes."]}}